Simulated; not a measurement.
{"formula": "Na4FePtO6", "space_group": "C2", "property": "magnetocrystalline anisotropy and orbital moments", "method": {"name": "r²SCAN with spin–orbit coupling, by second variation with a local stand-in for r²SCAN's exchange–correlation kernel in the spins' response", "program": "dft", "known_error": "On 20 ferromagnetic metals in our tests, given their measured structures and orders, it had the measured easy direction for 15 and the anisotropy constant within a factor of two for 10, but another order can reverse its sign."}, "notes": ["These values belong to the calculated collinear order, which may well not be the real one, and another order would have others.", "The finest k-mesh has 2,304 points, with 82 empty bands and a smearing of 0.1 eV.", "The remaining notes are on the crystal's structure and ground state.", "r²SCAN+U can choose the wrong magnetic order, or give one to a crystal that really has none."], "caution": "The crystal's structure or ground state is in some doubt; see the notes after the results.", "structure": {"cell": {"a": 5.384, "b": 9.32, "c": 5.604, "beta": 109.09}, "sites": [["Na", "2a", 0, 0, 0], ["Na", "2a", 0, 0.3163, 0], ["Na", "2a", 0, 0.6588, 0], ["Na", "2b", 0, 0.1578, 0.5], ["Fe", "2b", 0, 0.4909, 0.5], ["Pt", "2b", 0, 0.8253, 0.5], ["O", "4c", 0.2034, 0.6597, 0.708], ["O", "4c", 0.2485, 0.4731, 0.2914], ["O", "4c", 0.2433, 0.8413, 0.2931]], "relaxed_in": "r²SCAN+U (U = 2.5 eV on Fe)", "starting_structure": "a guess, made by putting other elements into another crystal's structure, and relaxing or resizing it with learned potentials"}, "values": {"anisotropy_constant_MJ_per_m3": null}, "ground_state": {"method": "r²SCAN+U", "program": "dft", "energy_above_hull_meV_per_atom": 16, "magnetic_order": "ferrimagnetic", "kind_of_order_is_decided_in_this_method": false}, "notes_on_the_results": {"notes": ["None of the figures below is given as a value, since r²SCAN opens a gap that the crystal lacks in its ground state.", "Spin–orbit coupling is added to the collinear state by second variation. In r²SCAN the spin moments within atomic spheres are Fe 1.94 μB. This calculation leaves out the U, so its moments and gap differ from the ground state's. The net spin moment gives μ₀M = 0.18 T. Without spin–orbit coupling, and on a rough k-mesh, the gap is about 0.5 eV, though the ground state's bands touch or overlap between its points.", "The easiest direction comes out as [0.46 0 1]. Spins along [1 0 −0.13] cost 0.319 meV per magnetic atom more, and along b, the hardest, 0.320. The barrier between the first two is K = 0.385 MJ/m³, to within about 0.004 from the k-points and their smearing.", "Orbital moments within atomic spheres, in second variation, with the spins along [0.46 0 1] and then along [1 0 −0.13], and positive where parallel to the atom's spin: Fe 0.050 and 0.057; Pt 0.014 and 0.002 μB.", "The remaining notes are on the crystal's structure and ground state.", "The magnetic order is undecided, since the lowest states are too close to rank with confidence.", "The ground state's Fermi level lies about 0.2 eV below a gap of about 2.0 eV, with 1 hole between them for every 12 atoms.", "The crystal comes out as a metal with its U, which suits insulators: a U favours moments, and an order of charges or orbitals that would open a gap can be missed."]}, "run_times": {"this_property": ["r²SCAN single point with force-theorem magnetic anisotropy, 2 runs (12 atoms, 288 k-points, spin-polarised): 1.9 min and 3.2 min (2,304-point k-mesh for the non-self-consistent bands) on 16 vCPUs (Intel Xeon).", "pymatgen, Ewald sums of magnetic dipoles: 2 s on 4 vCPUs (AMD EPYC).", "Together these used 81 vCPU-minutes."]}}